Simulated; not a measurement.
{"formula": "YNi2B2C", "space_group": "I4/mmm", "property": "the thermal expansion, the Grüneisen parameter, and the volume and bulk modulus when warm", "method": {"name": "quasi-harmonic phonons, starting from the crystal as relaxed in r²SCAN", "program": "The DFT code; the learned potential PET-OMAD; the learned potential PET-MAD; the learned potential PET-OMat", "settings": {"functional": "PBEsol", "axes": false}, "run_in": "PBEsol", "by_quantity": ["bulk modulus: PBEsol, Reuss's bound at 300 K, on the crystal relaxed again in that", "Grüneisen parameter: PBEsol, quasi-harmonic to first order, at 300 K, on the crystal relaxed again in that", "heat capacity: PBEsol, quasi-harmonic to first order, at constant pressure, with the electrons' part, if any, at 300 K, on the crystal relaxed again in that", "linear thermal expansion: PBEsol, quasi-harmonic to first order, at 300 K, on the crystal relaxed again in that; a mean over directions", "mean linear thermal expansion: PBEsol, quasi-harmonic to first order, on the crystal relaxed again in that; a mean over directions"], "in_general": "Phonons at a few wavevectors are calculated with the crystal pulled and pushed, after relaxing it in the chosen functional. Grüneisen's relation gives the expansion, at the volume of 0 K. Further anharmonicity and magnetic disorder are left out. For 50 simple crystals at 300 K, PBEsol and r²SCAN were typically 5–10% off measurement, and one time in ten a quarter off (Adachi, 2009; Corruccini and Gniewek, 1961; others). The DFT code gives the forces and stresses. Our own scripts take the compliance and the phonons by finite differences, and sum over the modes. Learned potentials, on structures that they relaxed, usually guide the choice of wavevectors and swelling.", "caveats": ["Learned potentials only chose its wavevectors and screened its stability.", "This first-order formula was chosen here over the full quasi-harmonic one because it matched measured expansions better, and this crystal may have been among those compared."]}, "structure": {"cell": {"a": 3.519, "c": 10.404}, "sites": [["Y", "2a", 0, 0, 0], ["Ni", "4d", 0, 0.5, 0.25], ["B", "4e", 0, 0, 0.3565], ["C", "2b", 0, 0, 0.5]], "relaxed_in": "r²SCAN", "starting_structure": "a calculated one from the Materials Project"}, "values": {"mean_linear_thermal_expansion_at_300_K_by_PBEsol_in_10⁻⁶/K": 7.3, "mean_linear_thermal_expansion_from_300_to_1000_K_by_PBEsol_in_10⁻⁶/K": 8.8, "mean_Grüneisen_parameter_at_300_K_by_PBEsol": 1.43, "thermal_pressure_coefficient_at_300_K_by_PBEsol_in_MPa/K": 4.26, "Reuss_bulk_modulus_at_300_K_by_PBEsol_in_GPa": "191.7 (and 199.6 at 0 K without vibrations)", "heat_capacity_at_constant_pressure_at_300_K_by_PBEsol_in_J/(K·mol_of_atoms)": 19.3, "volume_at_300_K_with_vibrations_by_PBEsol_in_Å³_per_atom": "10.67 (and 10.55 without them)", "mean_linear_thermal_expansion_at_300_K_in_the_full_quasi-harmonic_approximation_by_PBEsol_in_10⁻⁶/K": 7.5, "share_of_the_positive_part_of_the_expansion_at_300_K_that_modes_with_a_negative_Grüneisen_parameter_cancel_by_PBEsol_in_%": 0}, "notes_on_the_results": {"notes": ["Thermal expansion, quasi-harmonic to first order, in the DFT code with PBEsol, after relaxing the crystal again in that method, to 10.55 Å³ per atom. The calculation is without spin, as the crystal had no moments in r²SCAN. The phonons are frozen waves at 3 special wavevectors, in supercells of up to 12 atoms, with the crystal pulled and pushed by up to 0.8%. The wavevectors were chosen by the learned potentials PET-OMAD and PET-MAD, which give 7.6 and 7.5 × 10⁻⁶/K for the mean coefficient, on structures that the potentials relaxed and DFT didn't. In our tests such a set typically missed a denser one's mean coefficient by 1%, and one time in ten by 4%.", "At 300 K the mean linear coefficient is 7.3 × 10⁻⁶/K. The mean coefficient is 2.9 at 100 K, 5.8 at 200 K, 8.1 at 400 K, 8.6 at 500 K, 9.1 at 700 K, 9.4 at 1000 K and 9.7 at 1300 K, and averages 8.8 from 300 to 1000 K. The modes and the stiffness are kept as at 0 K, so a real crystal's coefficient usually rises further when hot.", "At 300 K the coefficient is the mean Grüneisen parameter, 1.43, times the heat capacity, 2.98 J/(K cm³), over three times the bulk modulus, 194.3 GPa by Reuss's bound, all at the volume that zero-point motion gives at 0 K. The first two multiply to the thermal pressure coefficient, by which the pressure rises at fixed volume: 4.26 MPa/K. The full quasi-harmonic approximation, which lets the crystal soften as it swells and here, as a simplification, takes each frequency as a straight line in the strain, gives 7.5 × 10⁻⁶/K, which is no surer.", "The lowest third of the modes, at 155 cm⁻¹ on average and with 51% of their kinetic energy on Ni, have a Grüneisen parameter of 1.27, and add 2.7 × 10⁻⁶/K to the mean coefficient. For the middle third (329 cm⁻¹, 47% on Ni) those are 1.67 and 3.0, and for the highest (673 cm⁻¹, 66% on B) 1.35 and 1.5. In our test, a finer set of wavevectors typically moved such a parameter by under 0.1, but by up to 0.4, and a frequency by up to 6%. The electrons add 0.1 × 10⁻⁶/K to the mean coefficient. No mode at these wavevectors has a negative Grüneisen parameter.", "Zero-point motion changes the static crystal's volume by +0.75%, and warming to 300 K by a further +0.37%, which makes 10.67 Å³ per atom. That takes the bulk modulus from the static crystal's 199.6 GPa to 191.7. The heat capacity at 300 K is 19.1 J/(K·mol of atoms) at constant volume, and 19.3 at constant pressure. Of each, 0.3 is the electrons'.", "The calculated modes' frequencies follow, in cm⁻¹ at the volume of 0 K, with each one's Grüneisen parameter under an even pressure in brackets. At the zone-boundary point q = (0, 0, 1), which stands for 25.0% of the zone: 2 × 78 (0.31), 2 × 108 (1.04), 119 (2.51), 211 (1.39), 213 (1.33), 2 × 278 (1.41), 313 (1.16), 2 × 427 (1.67), 2 × 450 (2.15), 2 × 502 (1.20), 837 (1.03), 1293 (1.00). At q = (1/2, 0, 1/2), which stands for 50.0% of the zone: 119 (2.01), 127 (0.59), 157 (2.15), 200 (0.96), 208 (1.37), 215 (1.22), 217 (1.58), 233 (1.62), 248 (1.94), 376 (1.67), 434 (1.96), 459 (1.96), 461 (1.87), 468 (1.85), 490 (0.94), 509 (0.68), 828 (1.12), 1276 (0.99). At q = (1/2, 1/2, 0), which stands for 25.0% of the zone: 106 (2.17), 169 (0.63), 175 (2.10), 176 (0.71), 177 (2.04), 192 (0.01), 197 (0.81), 224 (1.11), 301 (1.88), 412 (1.74), 442 (2.04), 442 (2.19), 451 (1.41), 491 (1.73), 491 (0.66), 497 (1.23), 827 (1.11), 1269 (0.99). Here q is in the reciprocal axes of the conventional cell.", "In DFT the crystal is stable at the wavevectors that were calculated, near the volume that zero-point motion gives it, and hasn't been tested elsewhere. The electrons are smeared by 0.25 eV, which can hide an instability that comes from states near the Fermi level. The crystal is stable throughout the zone in the learned potentials PET-OMAD, PET-MAD and PET-OMat, on structures that the potentials relaxed and DFT didn't. Left out are defects, melting and other changes of phase, and any anharmonicity beyond the modes' shift with strain."], "on_the_method": {"caveats": ["The wavevectors were chosen by the learned potentials PET-OMAD and PET-MAD, which give 7.6 and 7.5 × 10⁻⁶/K for the mean coefficient, on structures that the potentials relaxed and DFT didn't. In our tests such a set typically missed a denser one's mean coefficient by 1%, and one time in ten by 4%.", "For the middle third (329 cm⁻¹, 47% on Ni) those are 1.67 and 3.0, and for the highest (673 cm⁻¹, 66% on B) 1.35 and 1.5. In our test, a finer set of wavevectors typically moved such a parameter by under 0.1, but by up to 0.4, and a frequency by up to 6%."]}}, "run_times": {"this_calculation": ["PBEsol single point, 38 runs: from 1 s (6 atoms, 147 k-points) to 32 s (12 atoms, 240 k-points) on 4 vCPUs, summing to 9.9 min.", "PBEsol relaxation (6 atoms, 576 k-points, 6 steps): 10 s on 4 vCPUs (AMD EPYC).", "The learned potential PET-OMAD, relaxation, and quasi-harmonic phonons in supercells (6-atom unit cell): 37 s on 4 vCPUs (AMD EPYC).", "The learned potential PET-MAD, relaxation, and quasi-harmonic phonons in supercells (6-atom unit cell): 50 s on 4 vCPUs (AMD EPYC).", "The learned potential PET-OMat, relaxation, and quasi-harmonic phonons in supercells (6-atom unit cell): 39 s on 4 vCPUs (AMD EPYC).", "Together these used 49 vCPU-minutes."]}}